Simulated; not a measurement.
{"formula": "TlCl", "space_group": "Pm-3m", "property": "an insulator's optical gap, which is its quasiparticle gap less the exciton's binding", "method": {"name": "G₀W₀ with the Wannier–Mott model, starting from the crystal as relaxed in r²SCAN+rVV10", "program": "dft", "as_run": ["Optical gap by G₀W₀, with the Wannier–Mott model in place of the Bethe–Salpeter equation, in the DFT code, from r²SCAN's states on its structure from r²SCAN+rVV10. Spin–orbit coupling, phonons and the ions' screening are left out."], "by_quantity": ["optical gap: G₀W₀ and the Wannier–Mott model, for the lowest exciton, which may be dark or indirect; with the binding by the Wannier–Mott model"], "in_general": "The lowest singlet exciton's binding energy is taken off G₀W₀'s gap from r²SCAN, which copper can make 1 eV too low. Spin–orbit coupling, phonons and the ions' screening are left out. The result missed 45 measured optical gaps above 3 eV by 0.4 eV on average, against HSE06's 0.8. It was 0.3 eV too high in d⁰ and f⁰ oxides under 5 eV, probably partly because our basis is incomplete, and averaged 0.3 too low above 5 eV. The DFT code calculates the quasiparticle levels and solves the equation. Our own scripts extrapolate both in k-points and basis, subtract the binding from the gap, and use the Wannier–Mott formula for an exciton that is too wide.", "caveats": ["No parameter was fitted to measurement, but r²SCAN is G₀W₀'s usual start here because it came nearest to measured gaps in tests, which may have included this crystal."]}, "notes": ["Optical gap by G₀W₀, with the Wannier–Mott model in place of the Bethe–Salpeter equation, in the DFT code, from r²SCAN's states on its structure from r²SCAN+rVV10. Spin–orbit coupling, phonons and the ions' screening are left out."], "values": {"optical_gap_by_G₀W₀_and_the_Wannier–Mott_model_in_eV": "3.56 (with the binding by the Wannier–Mott model)", "energy_of_the_lowest_direct_exciton_by_G₀W₀_and_the_Wannier–Mott_model_in_eV": 3.56, "excess_of_the_least_direct_gap_over_the_band_gap_by_G₀W₀_before_the_exciton_in_eV": 0, "binding_energy_of_the_exciton_that_the_optical_gap_counts_in_eV": "0.08 (by the Wannier–Mott model)", "band_gap_by_G₀W₀_before_the_exciton_in_eV": 3.64, "is_found_to_have_a_dark_or_weak_lowest_exciton_with_no_bright_line_within_0.4_eV_(counted_as_no_if_its_brightness_isn't_calculated)": false}, "structure": {"cell": {"a": 3.794}, "sites": [["Tl", "1a", 0, 0, 0], ["Cl", "1b", 0.5, 0.5, 0.5]], "relaxed_in": "r²SCAN+rVV10", "starting_structure": "a measured one from the Crystallography Open Database"}, "notes_on_the_results": {"notes": ["Band gap by G₀W₀: 3.64 eV, direct, at X.", "The bands' curvature at r²SCAN's least direct gap suggests an exciton with a radius of 18 Å, too wide for the equation's k-meshes, so the equation wasn't tried. The Wannier–Mott model stands in, with r²SCAN's masses and an electronic permittivity of 5.11 by perturbation theory. It gives a binding energy of 0.08 eV. The exciton's brightness isn't calculated.", "Optical gap: 3.56 eV, with a numerical error of about 0.08 eV.", "Spin–orbit coupling narrows r²SCAN's gap by 0.62 eV, which isn't included."], "on_the_method": {"caveats": ["The bands' curvature at r²SCAN's least direct gap suggests an exciton with a radius of 18 Å, too wide for the equation's k-meshes, so the equation wasn't tried. The Wannier–Mott model stands in, with r²SCAN's masses and an electronic permittivity of 5.11 by perturbation theory. It gives a binding energy of 0.08 eV."], "uncertainty_of_the_calculation": {"optical gap": "0.08 eV"}}}, "run_times": {"this_calculation": ["G₀W₀@r²SCAN quasiparticle energies with their ground state, 6 runs (2 atoms): from 6 s (4×4×4 k-mesh, 134 bands, 100 eV screening cutoff) to 8.2 min (2×2×2 k-mesh, 1,006 bands, 400 eV screening cutoff) on 4 vCPUs (Intel Xeon), summing to 19 min.", "r²SCAN+rVV10 single point with band energies (2 atoms, 256 k-points, bands at 10 k-points): 12 s on 4 vCPUs (Intel Xeon).", "r²SCAN single point, 2 runs (2 atoms): 1 s (256 k-points) and 1 s (686 k-points) on 4 vCPUs (Intel Xeon).", "r²SCAN single point with band energies, 4 runs (2 atoms): from 1 s (256 k-points, bands at 74 k-points) to 2 s (686 k-points, bands at 53 k-points) on 4 vCPUs (Intel Xeon), summing to 5 s.", "r²SCAN DFPT permittivity and Born charges with their ground state (2 atoms, 500 k-points, 600-point k-mesh for the field's response in a reduced basis, 1,960-point k-mesh for the sum of the electric susceptibility): 31 s on 4 vCPUs (Intel Xeon).", "r²SCAN+SOC single point with band energies (2 atoms, 256 k-points, with a search for the band edges over many further k-points): 8 s on 4 vCPUs (Intel Xeon).", "Together these used 80 vCPU-minutes."]}}